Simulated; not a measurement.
{"formula": "Tl2Cu3CrF12", "space_group": "C2/m", "property": "relaxed structure and formation energy", "method": {"name": "r²SCAN+U (U = 1 eV on Cr)", "program": "our DFT code", "known_error": "On oxides and halides with a U in our tests, it missed measured formation enthalpies by 0.03 eV per atom and volumes by 1% on average. Its competing phases and elements may have used any of our builds. Put on one zero, their energies agreed within 0.13 meV per atom in nine of ten, but about one magnetic run in fifty ended in another state."}, "notes": ["A learned potential took the relaxation's first steps, and DFT finished it. No distortion of lower symmetry was looked for, except any that an order of spins or orbitals brings, so the crystal may be unstable against one.", "The values with spin–orbit coupling rest on a further run, with no atom moved and the spins started along c. All the others leave it out. In our tests on six compounds, our DFT code and VASP differed by 0.01 eV per atom on average in the coupling's effect on the formation energy.", "The hull is built from a list of measured and predicted phases of these elements, in the same method. Most of those were relaxed by a learned potential and then loosely by DFT, which in a few left the potential's cell as it was.", "The energies of the metals with a U, and of O₂, F₂ and Cl₂, each have a shift that is fitted to measured formation enthalpies.", "In our tests on fluorides of Cr and Co, the method favoured the metal's higher valence by about 0.2 eV per metal atom, which bears on the energy above the hull.", "A label such as Cu1 counts that element's sites, in the structure's order.", "The formation energy is relative to hcp Tl, fcc Cu, Cr's fitted energy and F₂'s fitted energy.", "Our list of phases has no other structure of this formula, so none was compared.", "r²SCAN+U can choose the wrong magnetic order, or give one to a crystal that really has none.", "With a U, an order of the d orbitals can distort a crystal far more than it really does."], "caution": "Some of these results are doubtful; see the notes after them.", "values": {"formation_energy_eV_per_atom": -2.142, "energy_above_hull_meV_per_atom": 32, "band_gap_eV": 0.0, "states_at_fermi_level_per_eV_per_atom": 0.1, "unenhanced_sommerfeld_coefficient_mJ_per_K2_per_mol_of_atoms": 0.23, "density_g_per_cm3": 5.55, "volume_Å3_per_atom": 14.62, "magnetic_order": "ferrimagnetic", "kind_of_order_is_decided_in_this_method": false, "net_moment_μB_per_formula_unit": 1.0, "formation_energy_with_spin_orbit_eV_per_atom": -2.119, "band_gap_with_spin_orbit_eV": 0.0, "states_at_fermi_level_with_spin_orbit_per_eV_per_atom": 0.1, "dimensions_of_bonding": 3, "is_polar": false, "nearest_neighbours_Å": {"Cr–F": 1.89, "Cu–F": 1.89, "Tl–F": 2.79}, "neighbours": {"Tl": "5 F at 2.79 to 3.30 Å [4 more F at 3.43 to 3.53 Å]", "Cu1": "6 F (4 at 1.90 and 2 at 2.24 Å) [CuF₆ octahedron, uneven bonds, angles 83 to 97°]", "Cu2": "6 F (2 at 1.89, 2 at 1.94 and 2 at 1.96 Å) [CuF₆ octahedron, angles 86 to 94°]", "Cr": "6 F (2 at 1.89 and 4 at 1.91 Å) [CrF₆ octahedron, angles 85 to 95°]", "F1": "1 Cr at 1.89 Å, 1 Cu at 2.24 Å (Cr–F–Cu 126°) and 1 Tl at 2.79 Å", "F2": "2 Cu at 1.96 Å (135° apart) and 2 Tl at 2.93 and 3.30 Å", "F3": "1 Cr at 1.91 Å and 1 Cu at 1.94 Å (Cr–F–Cu 141°)", "F4": "2 Cu at 1.89 and 1.90 Å (136° apart) and 1 Tl at 2.99 Å"}, "shortest_distances_of_other_pairs_Å": {"Cu–Cu": 3.51, "Cu–Cr": 3.63, "Tl–Cr": 3.97}, "lowest_mixture_of_other_formulas": [{"formula": "TlCuCrF6", "space_group": "P2_1/c", "share_of_atoms": 0.5, "formation_energy_eV_per_atom": -2.438, "structure_is_by_analogy": true}, {"formula": "CuF2", "space_group": "P2_1/c", "share_of_atoms": 0.278, "formation_energy_eV_per_atom": -1.847, "structure_is_from": "the Materials Project"}, {"formula": "Tl2F5", "space_group": "P6_3mc", "share_of_atoms": 0.13, "formation_energy_eV_per_atom": -2.04, "structure_is_by_analogy": true}, {"formula": "TlCuF3", "space_group": "I4/mcm", "share_of_atoms": 0.093, "formation_energy_eV_per_atom": -1.922, "structure_is_from": "our own calculations"}], "energy_above_that_mixture_meV_per_atom": 32}, "structure": {"cell": {"a": 12.034, "b": 7.253, "c": 7.37, "beta": 125.11}, "sites": [["Tl", "4i", 0.3767, 0, 0.6614], ["Cu", "2a", 0, 0, 0], ["Cu", "4e", 0.25, 0.25, 0], ["Cr", "2c", 0, 0, 0.5], ["F", "4i", 0.0944, 0, 0.3657], ["F", "4i", 0.3252, 0, 0.0559], ["F", "8j", 0.1176, 0.1942, 0.688], ["F", "8j", 0.128, 0.1901, 0.0749]], "relaxed_in": "r²SCAN+U (U = 1 eV on Cr)", "before_relaxation": {"source": "a calculated one from the Alexandria database", "space_group": "R-3m", "cell": {"a": 7.268, "c": 18.054}, "sites": [["Tl", "6c", 0, 0, 0.3878], ["Cu", "9d", 0.5, 0, 0.5], ["Cr", "3a", 0, 0, 0], ["F", "18h", 0.1298, 0.8702, 0.9421], ["F", "18h", 0.133, 0.867, 0.1899]]}}, "notes_on_the_results": {"notes": ["The states at the Fermi level are averaged over about 0.1 eV. Its bands overlap so little that this average may be what gives it most of them, so they and the Sommerfeld coefficient are only rough.", "The crystal's relaxation began in space group R-3m with 18 atoms in the primitive cell, and didn't keep that symmetry.", "Through its 5 F, Tl shares edges with 1 Tl and 2 Cu, and corners with 5 Cu and 1 Cr. Through its 6 F, Cu1 shares corners with 6 Tl, 4 Cu (Cu–F–Cu 136°) and 2 Cr. Through its 6 F, Cu2 shares edges with 2 Tl, and corners with 2 Tl, 4 Cu (Cu–F–Cu 135 to 136°) and 2 Cr. Through its 6 F, Cr shares corners with 2 Tl and 6 Cu.", "The magnetic order is undecided, since the lowest states are too close to rank with confidence.", "Occupations of the d shells' natural orbitals, out of 1 for each spin, with U = 1 eV on Cr: Cr, majority 0.97, 0.96, 0.95, 0.26, 0.23 and minority 0.21, 0.20, 0.10, 0.09, 0.08.", "The electrons with a U may settle in several states, and this is the lowest that a search found in this cell. The orbitals with a U have less symmetry than the starting structure, and the atoms were free to follow.", "Any gap is under 0.05 eV, as the valence and conduction bands touch or nearly do. They are at most 0.01 eV apart.", "With spin–orbit coupling it has no gap, as the valence and conduction bands, of both spins together, touch.", "The crystal comes out as a metal with its U, which suits insulators: a U favours moments, and an order of charges or orbitals that would open a gap can be missed."]}, "run_times": {"relaxation_and_ground_state": ["The learned potential PET-OMat, first guess at the structure, which DFT may not use (18 atoms): 10 s on 4 vCPUs (AMD EPYC).", "Our DFT code, r²SCAN+U single point, 10 runs (18 atoms): from 17 s (4×4×4 k-mesh, light settings) to 38 s (48 k-points, spin-polarised) on 4 vCPUs (Intel Xeon), summing to 4.7 min.", "Our DFT code, r²SCAN+U single point, 34 runs (spin-polarised, light settings): from 8 s (18 atoms, 72 k-points) to 51 s (36 atoms, 50 k-points) on 16 vCPUs (Intel Xeon), summing to 13 min.", "Our DFT code, r²SCAN+U search for the lowest filling of the orbitals, 3 runs (18 atoms, spin-polarised, light settings): from 36 s (2×2×2 k-mesh) to 85 s (16 k-points) on 4 vCPUs (Intel Xeon), summing to 2.6 min.", "Our DFT code, r²SCAN+U relaxation, 16 runs (spin-polarised): from 28 s (18 atoms, 4×4×4 k-mesh, 8 steps) to 6.3 min (36 atoms, 72 k-points, 14 steps) on 16 vCPUs (Intel Xeon), summing to 28 min.", "Our DFT code, r²SCAN+U single point with band energies, 4 runs (18 atoms, 7×7×7 k-mesh, spin-polarised): from 50 s (bands at 17 k-points) to 79 s (bands at 34 k-points) on 16 vCPUs (Intel Xeon), summing to 4.1 min.", "Our DFT code, r²SCAN+U single point with density of states (18 atoms, 4×4×4 k-mesh, 8×8×8 k-mesh for the density of states, spin-polarised): 65 s on 16 vCPUs (Intel Xeon).", "Our DFT code, r²SCAN+U+SOC single point with density of states (18 atoms, 4×4×4 k-mesh, 8×8×8 k-mesh for the density of states): 10 min on 16 vCPUs (Intel Xeon).", "Our DFT code, r²SCAN+U+SOC single point with band energies (18 atoms, 4×4×4 k-mesh, bands at 14 k-points): 56 s on 16 vCPUs (Intel Xeon).", "Together these used 16 vCPU-hours."]}}